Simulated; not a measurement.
{"material": "amorphous Co₈₂Zr₇B₆P₅", "nominal_atomic_percent": {"B": 6.0, "Co": 82.0, "P": 5.0, "Zr": 7.0}, "how_its_cells_were_made": "The learned potential PET-OMat-S 1.0 cooled 4 melts of about 100 atoms (starting temperature 2600 to 2800 K) at 72 to 77 K/ps, with its pressure corrected to DFT's, to 45% of their starting temperature, and then to 300 K in a few ps. VASP, in r²SCAN at one k-point, with collinear spin from a ferromagnetic start, then relaxed each glass's atoms and volume at 0 K. So fast a quench leaves more disorder than a real glass has, and the composition may really crystallise or unmix.", "cell": "Number 2 of 4. One cell's values scatter about the glass's.", "atoms_in_the_cell": {"B": 6, "Co": 83, "P": 5, "Zr": 7}, "structure": {"method": "A learned potential's quench, relaxed in r²SCAN by VASP.", "cubic_cell_side_angstrom": 10.469, "positions_angstrom": {"B": [[5.24, 6.03, 8.41], [2.17, 8.38, 6.82], [1.7, 4.49, 4.74], [5.82, 5.21, 2.5], [1.03, 7.56, 5.52], [8.45, 7.88, 7.49]], "Co": [[9.14, 6.02, 7.61], [2.14, 6.4, 0.94], [0.17, 5.19, 1.46], [2.57, 6.12, 6.09], [2.23, 8.42, 2.25], [7.91, 2.83, 9.66], [1.21, 10.42, 1.58], [3.71, 4.84, 7.83], [7.6, 6.67, 5.47], [5.17, 3.29, 6.64], [6.36, 3.24, 2.81], [8.55, 6.25, 1.12], [8.01, 8.51, 0.63], [9.52, 7.84, 5.72], [9.38, 9.82, 2.0], [0.33, 5.69, 5.71], [7.68, 0.41, 10.38], [3.24, 10.02, 6.36], [10.38, 3.37, 9.97], [0.01, 4.16, 3.57], [6.73, 4.62, 0.77], [0.68, 9.64, 5.86], [0.62, 7.49, 7.67], [7.36, 8.96, 8.95], [2.53, 3.48, 6.35], [4.51, 5.92, 10.41], [4.03, 6.38, 2.35], [5.77, 9.38, 0.54], [9.56, 1.09, 6.3], [5.18, 7.98, 9.22], [7.02, 4.76, 7.6], [1.22, 10.35, 8.13], [0.16, 3.19, 5.73], [5.36, 4.03, 9.34], [8.75, 4.99, 9.71], [7.61, 0.58, 7.82], [9.61, 1.45, 0.77], [2.19, 0.12, 3.82], [6.52, 7.31, 7.41], [4.43, 4.09, 1.45], [5.4, 10.45, 9.0], [2.1, 2.6, 3.98], [7.45, 9.29, 6.34], [1.65, 1.27, 5.98], [1.12, 4.83, 7.83], [8.45, 2.98, 4.12], [6.04, 6.74, 3.8], [6.16, 7.11, 1.39], [8.87, 9.75, 4.48], [2.68, 6.72, 8.94], [8.81, 3.61, 1.6], [0.46, 6.0, 9.74], [8.18, 7.77, 2.92], [9.52, 9.53, 7.69], [0.35, 8.71, 3.64], [1.74, 6.37, 3.67], [9.58, 1.27, 8.83], [6.62, 4.3, 5.03], [9.37, 3.63, 7.79], [3.33, 10.4, 0.22], [4.02, 7.6, 7.21], [1.45, 8.51, 10.14], [2.27, 4.46, 2.42], [2.62, 8.45, 4.77], [9.36, 7.63, 9.43], [1.32, 1.28, 10.1], [0.84, 2.78, 1.67], [7.71, 2.7, 6.56], [5.23, 5.82, 6.19], [10.46, 7.71, 1.42], [3.98, 1.61, 5.42], [2.89, 1.75, 1.72], [7.86, 5.22, 3.16], [6.98, 6.46, 9.61], [7.12, 10.05, 2.35], [8.79, 4.71, 5.61], [0.93, 2.43, 7.93], [9.82, 6.41, 3.65], [3.18, 9.19, 8.69], [5.18, 8.6, 5.5], [10.0, 9.8, 10.11], [3.78, 8.11, 0.56], [6.15, 2.16, 8.38]], "P": [[5.34, 0.13, 6.76], [6.83, 8.9, 4.18], [4.48, 1.86, 3.25], [4.03, 6.94, 4.52], [7.86, 1.62, 2.26]], "Zr": [[4.14, 4.33, 4.26], [2.46, 3.94, 10.16], [5.53, 1.75, 0.7], [6.65, 1.1, 4.7], [4.5, 9.55, 2.96], [10.3, 1.25, 3.65], [3.48, 1.62, 8.24]]}}, "density": {"method": "The volume that VASP's r²SCAN gave after the learned potential's quench.", "known_error": "Against 31 measured amorphous metals it was 3% high on average, and its root-mean-square error in a change was 9%.", "g_per_cm3": 8.32}}